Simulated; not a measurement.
{"formula": "C15H17ClO", "space_group": "P2_1", "property": "Bader charges", "method": {"name": "r²SCAN+rVV10, with Bader's analysis of the density", "program": "our DFT code", "known_error": "In our tests on over 100 crystals, our DFT code's and VASP's mean charges of an element differed by 0.01 e in the median, and by about 0.3 e at most, in perchlorates, where our DFT code's match a calculation with all the electrons."}, "notes": ["Sites are numbered by element in the order of the structure's list, and are given only where an element's atoms differ by 0.05 e or more.", "A Bader charge is not an oxidation state: in a salt it's usually smaller, and in an alloy it also counts how the atoms share the space.", "Our own script averages the atoms' charges, and gives any maximum of the density on a bond between two like atoms of a non-metal or metalloid to those atoms.", "The remaining notes are on the crystal's structure and ground state.", "In a crystal of molecules, the gap in r²SCAN+rVV10 was typically 35 to 45% narrower than by G₀W₀ in our tests."], "structure": {"cell": {"a": 7.318, "b": 9.985, "c": 8.58, "beta": 100.9}, "sites": [["C", "2a", 0.0196, 0.003, 0.2811], ["C", "2a", 0.0313, 0.0877, 0.5617], ["C", "2a", 0.0532, 0.1229, 0.3952], ["C", "2a", 0.1234, 0.6476, 0.2255], ["C", "2a", 0.1436, 0.6222, 0.3826], ["C", "2a", 0.1815, 0.4549, 0.7627], ["C", "2a", 0.2113, 0.773, 0.0041], ["C", "2a", 0.2621, 0.685, 0.1327], ["C", "2a", 0.2669, 0.404, 0.623], ["C", "2a", 0.3201, 0.6351, 0.5033], ["C", "2a", 0.3362, 0.8097, 0.9086], ["C", "2a", 0.4038, 0.5, 0.5669], ["C", "2a", 0.4338, 0.163, 0.9377], ["C", "2a", 0.4421, 0.631, 0.16], ["C", "2a", 0.4871, 0.2531, 0.0609], ["H", "2a", -0.0185, 0.6443, 0.1589], ["H", "2a", 0.035, 0.707, 0.6534], ["H", "2a", 0.0688, 0.0316, 0.1728], ["H", "2a", 0.1087, 0.9204, 0.3345], ["H", "2a", 0.0714, 0.814, 0.9792], ["H", "2a", 0.1984, 0.1532, 0.4063], ["H", "2a", 0.1556, 0.378, 0.523], ["H", "2a", 0.1846, 0.3741, 0.8493], ["H", "2a", 0.2688, 0.5345, 0.8255], ["H", "2a", 0.2912, 0.6943, 0.6033], ["H", "2a", 0.2974, 0.1174, 0.9172], ["H", "2a", 0.2955, 0.8793, 0.8115], ["H", "2a", 0.3408, 0.3103, 0.6574], ["H", "2a", 0.4236, 0.6918, 0.4539], ["H", "2a", 0.4643, 0.4505, 0.4746], ["H", "2a", 0.4852, 0.5601, 0.2551], ["H", "2a", 0.4805, 0.0199, 0.3343], ["O", "2a", 0.1607, 0.032, 0.6498], ["Cl", "2a", 0.3287, 0.2941, 0.1809]], "relaxed_in": "r²SCAN+rVV10", "starting_structure": "a measured one from the Crystallography Open Database"}, "values": {"mean_charges_e": {"C": 0.06, "H": 0.03, "O": -1.21, "Cl": -0.26}, "charges_of_unlike_sites_e": {"C1": 0.03, "C2": 0.98, "C3": -0.02, "C4": -0.04, "C5": -0.04, "C6": 0.02, "C7": -0.04, "C8": 0.0, "C9": 0.01, "C10": 0.02, "C11": -0.01, "C12": 0.03, "C13": 0.01, "C14": -0.02, "C15": 0.02, "H1": 0.05, "H2": 0.01, "H3": 0.0, "H4": 0.01, "H5": 0.06, "H6": 0.04, "H7": -0.01, "H8": 0.0, "H9": 0.01, "H10": 0.02, "H11": 0.08, "H12": 0.13, "H13": 0.01, "H14": 0.02, "H15": 0.0, "H16": 0.09, "H17": 0.0}, "mean_basin_volumes_Å3": {"C": 9.5, "H": 6.6, "O": 18.5, "Cl": 29.7}}, "ground_state": {"method": "r²SCAN+rVV10", "program": "our DFT code", "energy_above_hull_meV_per_atom": 156, "magnetic_order": "none"}, "notes_on_the_results": {"notes": ["The remaining notes are on the crystal's structure and ground state.", "Its volume ends 7% smaller than in the measured structure from which it began. The calculation leaves out thermal and zero-point expansion."]}, "run_times": {"this_property": ["Our DFT code, r²SCAN+rVV10 single point with Bader charges (68 atoms, 60 k-points): 35 s on 16 vCPUs (AMD EPYC)."]}}